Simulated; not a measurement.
{"formula": "La8AgSn2", "space_group": "C2/m", "property": "relaxed structure and formation energy", "method": {"name": "r²SCAN", "program": "dft", "known_error": "On alloys and other crystals with few anions or none in our tests, it missed measured formation enthalpies by 0.05 eV per atom and volumes by 1.5% on average. Its competing phases and elements may have used any of our builds. Put on one zero, their energies agreed within 0.13 meV per atom in nine of ten, but about one magnetic run in fifty ended in another state."}, "notes": ["The values with spin–orbit coupling rest on a further run, with no atom moved. All the others leave it out.", "The hull is built from a list of measured and predicted phases of these elements, in the same method. Most of those were relaxed by a learned potential and then loosely by DFT, which in a few left the potential's cell as it was.", "In our tests the cohesive energies of 22 transition metals missed by 0.4 eV per atom on average, and a compound carries its elements' errors in proportion.", "The states at the Fermi level are averaged over about 0.1 eV.", "A label such as La1 counts that element's sites, in the structure's order.", "The formation energy is relative to double hcp La, fcc Ag and grey Sn.", "Our list of phases has no other structure of this formula, so none was compared.", "r²SCAN puts grey tin, the reference for Sn, about 0.1 eV per atom too far below white tin, the metal (against the real difference in Mehl et al., arXiv:2010.07168). So a metal's formation energy can be about 0.1 eV too high for each Sn atom, as our fit to measured intermetallics also finds, with a wide scatter. That changes its energy above the hull only where elemental Sn is a competing phase."], "structure": {"cell": {"a": 20.297, "b": 5.347, "c": 7.064, "beta": 106.61}, "sites": [["La", "4i", 0.0909, 0, 0.4692], ["La", "4i", 0.1552, 0, 0.9909], ["La", "4i", 0.2845, 0, 0.6934], ["La", "4i", 0.4866, 0, 0.2175], ["Ag", "2a", 0, 0, 0], ["Sn", "4i", 0.3235, 0, 0.2629]], "relaxed_in": "r²SCAN", "before_relaxation": {"source": "a calculated one from the Alexandria database", "space_group": "C2/m", "cell": {"a": 20.129, "b": 5.356, "c": 7.063, "beta": 106.27}, "sites": [["La", "4i", 0.0917, 0, 0.4732], ["La", "4i", 0.1551, 0, 0.9902], ["La", "4i", 0.2864, 0, 0.6918], ["La", "4i", 0.4866, 0, 0.2238], ["Ag", "2a", 0, 0, 0], ["Sn", "4i", 0.3221, 0, 0.2583]]}}, "values": {"formation_energy_eV_per_atom": -0.412, "energy_above_hull_meV_per_atom": 42, "cohesive_energy_eV_per_atom": 4.12, "band_gap_eV": 0.0, "states_at_fermi_level_per_eV_per_atom": 1.04, "unenhanced_sommerfeld_coefficient_mJ_per_K2_per_mol_of_atoms": 2.45, "density_g_per_cm3": 6.58, "volume_Å3_per_atom": 33.4, "magnetic_order": "none", "formation_energy_with_spin_orbit_eV_per_atom": -0.413, "band_gap_with_spin_orbit_eV": 0.0, "states_at_fermi_level_with_spin_orbit_per_eV_per_atom": 1.04, "dimensions_of_bonding": 3, "is_polar": false, "nearest_neighbours_Å": {"La–Ag": 3.13, "La–Sn": 3.32}, "neighbours": {"La1": "1 Ag at 3.30 Å, 2 Sn at 3.44 Å and 10 La at 3.54 to 4.06 Å", "La2": "1 Ag at 3.17 Å, 3 Sn (2 at 3.32 and 1 at 3.41 Å) and 7 La at 3.47 to 3.95 Å", "La3": "4 Sn (1 at 3.35, 2 at 3.53 and 1 at 3.87 Å) and 8 La at 3.47 to 4.06 Å", "La4": "2 Ag at 3.13 Å, 8 La at 3.27 to 4.06 Å and 1 Sn at 3.42 Å", "Ag": "8 La (4 at 3.13, 2 at 3.17 and 2 at 3.30 Å) [cube]", "Sn": "10 La at 3.32 to 3.87 Å [1 more La at 4.50 Å]"}, "lowest_mixture_of_other_formulas": [{"formula": "La3Sn", "space_group": "Pm-3m", "share_of_atoms": 0.727, "formation_energy_eV_per_atom": -0.556, "structure_is_from": "the Materials Project"}, {"formula": "La2Ag", "space_group": "Pnma", "share_of_atoms": 0.273, "formation_energy_eV_per_atom": -0.181, "structure_is_by_analogy": true}], "energy_above_that_mixture_meV_per_atom": 42}, "notes_on_the_results": {"notes": ["DFT reaches this structure both by itself and after a learned potential has taken the relaxation's first steps. No distortion of lower symmetry was looked for, except any that an order of spins or orbitals brings, so the crystal may be unstable against one.", "No lower state came from starting with parallel or opposed spins."]}, "run_times": {"relaxation_and_ground_state": ["The learned potential PET-MAD, first guess at the structure, which DFT may not use (11 atoms): 13 s on 4 vCPUs (AMD EPYC).", "r²SCAN single point, 4 runs (11 atoms): from 23 s (100 k-points, light settings) to 51 s (36 k-points, spin-polarised) on 4 vCPUs (AMD EPYC), summing to 2.3 min.", "r²SCAN single point, 18 runs: from 13 s (11 atoms, 100 k-points, spin-polarised, light settings) to 72 s (22 atoms, 50 k-points, spin-polarised, light settings) on 16 vCPUs (AMD EPYC), summing to 8.4 min.", "r²SCAN relaxation, 6 runs (11 atoms): from 11 s (120 k-points, 2 steps) to 2.5 min (120 k-points, spin-polarised, 12 steps) on 16 vCPUs (AMD EPYC), summing to 8.2 min.", "r²SCAN single point with band energies (11 atoms, 120 k-points, bands at 164 k-points): 25 s on 16 vCPUs (AMD EPYC).", "r²SCAN single point with density of states (11 atoms, 48 k-points, 384-point k-mesh for the density of states): 19 s on 16 vCPUs (AMD EPYC).", "r²SCAN+SOC single point with density of states (11 atoms, 48 k-points, 384-point k-mesh for the density of states): 80 s on 16 vCPUs (AMD EPYC).", "Together these used 5.1 vCPU-hours."]}}